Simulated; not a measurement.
{"formula": "Y5In4Ga", "space_group": "P4/mmm", "property": "relaxed structure and formation energy", "method": {"name": "r²SCAN", "program": "dft", "known_error": "On alloys and other crystals with few anions or none in our tests, it missed measured formation enthalpies by 0.05 eV per atom and volumes by 1.5% on average. Its competing phases and elements may have used any of our builds. Put on one zero, their energies agreed within 0.13 meV per atom in nine of ten, but about one magnetic run in fifty ended in another state."}, "notes": ["DFT took every step of the relaxation. No distortion of lower symmetry was looked for, except any that an order of spins or orbitals brings, so the crystal may be unstable against one.", "The hull is built from a list of measured and predicted phases of these elements, in the same method. Most of those were relaxed by a learned potential and then loosely by DFT, which in a few left the potential's cell as it was.", "In our tests the cohesive energies of 22 transition metals missed by 0.4 eV per atom on average, and a compound carries its elements' errors in proportion.", "The states at the Fermi level are averaged over about 0.1 eV.", "A label such as Y1 counts that element's sites, in the structure's order.", "The formation energy is relative to hcp Y (ferromagnetic in r²SCAN, unlike the real metal; the moments lower that metal by about 40 meV per Y atom), tetragonal In and α-Ga.", "Our list of phases has no other structure of this formula, so none was compared."], "caution": "Some of these results are doubtful; see the notes after them.", "structure": {"cell": {"a": 3.659, "c": 19.197}, "sites": [["Y", "1a", 0, 0, 0], ["Y", "2g", 0, 0, 0.2059], ["Y", "2g", 0, 0, 0.4093], ["In", "2h", 0.5, 0.5, 0.103], ["In", "2h", 0.5, 0.5, 0.3074], ["Ga", "1d", 0.5, 0.5, 0.5]], "relaxed_in": "r²SCAN", "before_relaxation": {"source": "a calculated one from the Alexandria database", "space_group": "P4/mmm", "cell": {"a": 3.662, "c": 19.377}, "sites": [["Y", "1a", 0, 0, 0], ["Y", "2g", 0, 0, 0.206], ["Y", "2g", 0, 0, 0.4097], ["In", "2h", 0.5, 0.5, 0.1032], ["In", "2h", 0.5, 0.5, 0.3076], ["Ga", "1d", 0.5, 0.5, 0.5]]}}, "values": {"formation_energy_eV_per_atom": -0.608, "energy_above_hull_meV_per_atom": 42, "cohesive_energy_eV_per_atom": 3.91, "band_gap_eV": 0.0, "states_at_fermi_level_per_eV_per_atom": 0.45, "unenhanced_sommerfeld_coefficient_mJ_per_K2_per_mol_of_atoms": 1.06, "density_g_per_cm3": 6.29, "volume_Å3_per_atom": 25.7, "magnetic_order": "none", "dimensions_of_bonding": 3, "is_polar": false, "nearest_neighbours_Å": {"Y–Ga": 3.12, "Y–In": 3.24}, "neighbours": {"Y1": "8 In at 3.26 Å and 4 Y at 3.66 Å", "Y2": "8 In (4 at 3.24 and 4 at 3.25 Å) and 4 Y at 3.66 Å", "Y3": "4 Ga at 3.12 Å, 4 In at 3.24 Å and 5 Y (1 at 3.48 and 4 at 3.66 Å)", "In1": "8 Y (4 at 3.25 and 4 at 3.26 Å) and 4 In at 3.66 Å", "In2": "8 Y at 3.24 Å and 4 In at 3.66 Å", "Ga": "8 Y at 3.12 Å [cube]"}, "shortest_distances_of_other_pairs_Å": {"Ga–Ga": 3.66, "In–Ga": 3.7}, "lowest_mixture_of_other_formulas": [{"formula": "YIn", "space_group": "Cmcm", "share_of_atoms": 0.8, "formation_energy_eV_per_atom": -0.621, "structure_is_by_analogy": true}, {"formula": "YGa", "space_group": "Cmcm", "share_of_atoms": 0.2, "formation_energy_eV_per_atom": -0.764, "structure_is_from": "the Materials Project"}], "energy_above_that_mixture_meV_per_atom": 42, "lower_form_from_a_second_start": {"space_group": "P4/mmm", "cell": {"a": 3.445, "c": 21.553}, "sites": [["Y", "1a", 0, 0, 0], ["Y", "2g", 0, 0, 0.2047], ["Y", "2g", 0, 0, 0.4105], ["In", "2h", 0.5, 0.5, 0.1022], ["In", "2h", 0.5, 0.5, 0.3066], ["Ga", "1d", 0.5, 0.5, 0.5]]}}, "notes_on_the_results": {"notes": ["Started from a learned potential's guess instead, DFT relaxes the crystal into another form, with space group P4/mmm and 25.58 Å³ per atom, which is 5 meV per atom lower, and which the energy above the hull doesn't count. That form is antiferromagnetic, with moments of up to 0.22 μB within atomic spheres.", "Neighbours in that form: Y1 has 8 In at 3.28 Å and 4 Y at 3.45 Å [cuboctahedron]. Y2 has 8 In (4 at 3.28 and 4 at 3.29 Å) and 4 Y at 3.45 Å [cuboctahedron]. Y3 has 4 Ga at 3.11 Å, 4 In at 3.31 Å and 4 Y at 3.45 Å. In1 has 8 Y (4 at 3.28 and 4 at 3.29 Å) and 4 In at 3.45 Å [cuboctahedron]. In2 has 8 Y (4 at 3.28 and 4 at 3.31 Å) and 4 In at 3.45 Å [cuboctahedron]. Ga has 8 Y at 3.11 Å. The shortest Ga–Ga distance is 3.45 Å.", "The other values and the later notes are of the crystal, and not of that form.", "The YIn in the mixture lies 17 meV per atom below a measured form, which is in space group Pm-3m (COD 1539397).", "No lower state came from starting with parallel or opposed spins. The first, coarse run had moments, which died in the relaxation."]}, "run_times": {"relaxation_and_ground_state": ["The learned potential PET-MAD, first guess at the structure, which DFT may not use (10 atoms): 11 s on 4 vCPUs (AMD EPYC).", "r²SCAN single point, 18 runs (10 atoms): from 5 s (128 k-points, light settings) to 37 s (128 k-points, spin-polarised, light settings) on 4 vCPUs (AMD EPYC), summing to 5.9 min.", "r²SCAN single point, 18 runs (spin-polarised): from 11 s (20 atoms, 64 k-points, light settings) to 90 s (40 atoms, 72 k-points, light settings) on 16 vCPUs (AMD EPYC), summing to 6.6 min.", "r²SCAN relaxation, 5 runs (10 atoms, spin-polarised): from 11 s (64 k-points, 3 steps) to 31 s (392 k-points, 5 steps) on 16 vCPUs (AMD EPYC), summing to 96 s.", "r²SCAN single point with band energies (10 atoms, 162 k-points, bands at 100 k-points): 8 s on 16 vCPUs (AMD EPYC).", "Together these used 2.6 vCPU-hours."]}}